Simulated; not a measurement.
{"film": "amorphous In₂O₃", "defect": "one added H", "method": "Plane-wave PAW DFT in VASP 6.6.1, with the potentials In_d, Ga_d_GW, Zn, O and H, at 450 eV, in a periodic amorphous cell of about 72 metal atoms, made self-consistent at the one k-point (¼, ¼, ¼). Each run begins with a rough one in PBEsol, which in a charged cell gives a BRMIX warning, as it starts from neutral atoms. Every run is a single point at a structure that r²SCAN relaxed in our DFT code, in a cell that a learned potential had quenched. A defect's structure is a minimum from a search about one site. It needn't be the lowest there, nor its charge the stable one. The cell has one defect for about 100 O, and a uniform background cancels any charge. Its O are matched to the perfect film's by the least movement, which also names any vacant site, and a distance from the defect is from the nearest of that site and its H. r²SCAN and LAK are meta-GGAs, and HSE06 is a screened hybrid. A quadrupole coupling, as NMR sees it, is C_Q = eQV_zz/h, where V_zz is the largest principal value in size of the electric field gradient at the nucleus, with the atoms at rest and no spin. η is that tensor's asymmetry, from 0 to 1, and near 1 the sign of C_Q means little. Q is 2.85783 for ²H, −25.58 for ¹⁷O, 772 for ¹¹⁵In, 107 for ⁷¹Ga and 122 for ⁶⁷Zn, in mb (Pyykkö, Mol. Phys. 116, 1328, 2018), the last good to 8%. The cores are frozen, so their polarisation is left out. The atoms described are any H, any hydroxyl's O, the nearest metal to any H on metal and, where electrons are trapped, the nearby metal or pair of metals whose spheres gain most s electrons in r²SCAN. Beside an H, those must also match the metals that hold the electrons in our DFT code. If that leaves no O or no metal, the most changed one is added, which is that within 4 Å whose 1s level the defect moves most, up or down. In, Ga and Zn count as bonded to O within 2.65, 2.35 and 2.5 Å, and to H within 2.45, 2.2 and 2.25, and H to O within 1.3.", "film's_making": "The film is modelled by 7 cubic, periodic and stoichiometric cells of 180 atoms, with no surface and no hydrogen of their own. A learned potential cooled each from a melt, at 30 K/ps from 1,900 to 700 K, at no pressure. Most compositions were cooled more slowly, but those like this one then tend to crystallise. 5 more of this film's cells were dropped for beginning to crystallise. r²SCAN relaxed the cells to zero pressure, though a cube keeps a shear stress of about 1 GPa, and aged them: it put a vacancy (neutral, and +2) or a proton at each O, or a hydride beside each metal atom, relaxed, undid that and relaxed again, and kept any form that was over 0.04 eV lower with no O–O or metal–metal bond. A wider search can still find lower ones. A sputtered or ALD film isn't made so, and its structure may differ.", "known_errors": "Against PySCF's r²SCAN with all electrons in 11 small molecules, the gradients at In, Ga and Zn were on average 10 to 12% too small with the usual potentials, and 2 to 4% with semicore ones, which free the next s and p shells. With either they were about 4% too small at O, and 3% too large at H. In four cells of amorphous InGaZnO₄, semicore potentials raised In's by 10%, Ga's by 9% and Zn's by 4%. No value here is corrected for that. In five defects' cells with the usual potentials, a cutoff of 600 eV or four k-points moved an element's in r²SCAN by under 1% on average. No larger cell was tried, and no second code has repeated a film.", "lab_check": "Against seven measured couplings of Zn, Ga and O in crystalline oxides and hydroxides, r²SCAN's median miss was 20%, which misses our bar of 15%, LAK's 20% and HSE06's 18%. r²SCAN's were 20 to 26% too small at three Ga, 43% at the one Zn, and up to 17% too large at three O. With semicore potentials, which we tried afterwards, its median miss was 18%. We found none at In or H, or in a film.", "series": "Quadrupole couplings: added H atoms in amorphous In₂O₃", "cell": {"name": "cell 2, site 78", "atoms_with_no_defect": "In72 O108", "side_Å": 13.55, "film's_density_g/cm³": 6.77}, "charge": "−1", "hydrogen_is": "a hydroxyl", "atoms_within_4_Å_of_the_defect_or_described_below,_by_their_numbers_in_this_cell,_xyz_in_Å": "H 180: 0.00 0.00 0.00; O 168: -0.22 -0.53 -0.81; O 169: -0.07 0.63 1.52; In 52: -1.16 -1.85 0.68; In 23: 1.36 2.04 0.71; In 69: -1.11 1.46 -2.03; In 68: 1.96 -0.30 -2.04; O 78: 0.39 2.61 -1.08; In 38: -1.80 1.88 1.47; O 131: 2.78 1.17 -0.63; O 103: -2.50 1.81 -0.53; O 136: 2.86 -1.53 -0.64; O 148: 0.32 0.50 -3.26; O 127: -0.58 -1.75 2.85; O 166: 0.41 -3.38 0.73; O 97: 2.56 0.81 2.22; In 29: 0.79 0.24 3.46; O 75: -0.32 3.32 1.69; In 13: 3.58 -0.61 1.06; O 118: -2.30 0.06 -3.23; O 101: 1.31 -2.00 -3.17; In 19: -3.94 -0.73 1.19", "about_this_form": ["A wider search in r²SCAN has since found a lower form at this site and charge.", "In r²SCAN this form's highest filled level lies over the conduction edge or within 0.3 eV of it, so in a larger cell the band may take its electrons.", "Its H is bonded as at charge +1, and metals nearby trap the two further electrons. Except in Ga-rich films with no In, such forms nearly always lie over their site's form at +1 in HSE06, even with the Fermi level at the conduction edge.", "The film doesn't go back once this defect is undone, so its changes include a lasting rearrangement."], "nuclei": [{"nucleus": "²H of atom 180", "is": "a hydroxyl's H", "neighbours_(and_how_many_O_each_metal_has)": "nearest O at 0.993 and 1.65 Å; its O has In at 2.20 Å (4 O), In at 2.50 Å (6 O), In at 2.52 Å (6 O)", "C_Q_MHz": {"r²SCAN": 0.211, "LAK": 0.208, "HSE06": 0.212}, "η": {"r²SCAN": 0.11, "LAK": 0.12, "HSE06": 0.11}}, {"nucleus": "¹⁷O of atom 168", "is": "a hydroxyl's O", "neighbours_(and_how_many_O_each_metal_has)": "In at 2.20 Å (4 O), In at 2.50 Å (6 O), In at 2.52 Å (6 O); H at 0.993 Å", "from_the_defect_Å": 0.99, "in_the_perfect_film": "In at 2.08 Å (5 O), In at 2.28 Å (6 O), In at 2.32 Å (6 O), In at 2.52 Å (6 O)", "moved_from_there_Å": 0.75, "in_the_perfect_film_in_r²SCAN": {"C_Q_MHz": -3.53, "η": 0.34}, "C_Q_MHz": {"r²SCAN": 4.52, "LAK": 4.48, "HSE06": 4.64}, "η": {"r²SCAN": 0.75, "LAK": 0.95, "HSE06": 0.69}}, {"nucleus": "¹¹⁵In of atom 19", "is": "a metal with a share of the trapped electrons", "neighbours": "O at 2.09, 2.14, 2.14 and 2.47 Å; nearest metal In at 3.04 Å", "from_the_defect_Å": 4.18, "in_the_perfect_film": "O at 2.02, 2.06, 2.08, 2.19 and 2.27 Å; nearest metal In at 3.16 Å", "moved_from_there_Å": 0.54, "s_electrons_gained_in_r²SCAN": 0.11, "in_the_perfect_film_in_r²SCAN": {"C_Q_MHz": 160, "η": 0.19}, "C_Q_MHz": {"r²SCAN": -204, "LAK": -224, "HSE06": -220}, "η": {"r²SCAN": 0.99, "LAK": 0.89, "HSE06": 0.95}}, {"nucleus": "¹¹⁵In of atom 52", "is": "a metal with a share of the trapped electrons", "neighbours": "O at 2.18, 2.19, 2.20 and 2.25 Å; nearest metal In at 3.04 Å", "from_the_defect_Å": 2.29, "in_the_perfect_film": "O at 2.08, 2.13, 2.15, 2.21 and 2.27 Å; nearest metal In at 3.27 Å", "moved_from_there_Å": 0.47, "s_electrons_gained_in_r²SCAN": 0.07, "in_the_perfect_film_in_r²SCAN": {"C_Q_MHz": 170, "η": 0.49}, "C_Q_MHz": {"r²SCAN": -109, "LAK": -125, "HSE06": -119}, "η": {"r²SCAN": 0.6, "LAK": 0.56, "HSE06": 0.57}}], "other_atoms_within_4_Å": {"columns": "the atom (and its neighbours), its distance from the defect in Å, C_Q in MHz in the perfect film in r²SCAN, the same here in r²SCAN, LAK and HSE06, and η here in r²SCAN", "rows": ["O 169 (In3, was In4) 1.65 -2.25 2.37 2.26 2.45 0.63", "In 23 (6 O) 2.55 193 71 71 74 0.66", "In 69 (6 O) 2.74 246 324 323 339 0.32", "In 68 (6 O) 2.85 323 325 320 341 0.34", "O 78 (In3) 2.85 4.70 5.70 5.30 5.99 0.25", "In 38 (5 O) 2.99 -220 188 187 198 0.87", "O 131 (In4, was In3) 3.08 -3.76 3.77 3.55 3.93 0.87", "O 103 (In3) 3.13 4.57 4.67 4.35 4.96 0.47", "O 136 (In3) 3.30 5.28 5.21 4.68 5.52 0.36", "O 148 (In4) 3.31 1.51 -1.24 -1.15 -1.35 0.61", "O 127 (In4) 3.39 -1.50 -2.10 -1.95 -2.21 0.96", "O 166 (In4) 3.48 -1.34 -1.16 -1.05 -1.26 0.49", "O 97 (In4) 3.49 2.30 1.79 1.68 1.87 0.49", "In 29 (6 O) 3.56 175 316 314 331 0.25", "O 75 (In4) 3.74 -2.39 2.05 1.82 2.26 0.81", "In 13 (6 O, was 5 O) 3.79 -145 219 219 230 0.74", "O 118 (In3) 3.96 4.23 -3.22 -2.95 -3.47 0.73", "O 101 (In3) 3.97 4.02 4.41 4.04 4.72 0.54"]}, "run_times": ["r²SCAN ground state, with core levels and field gradients, in VASP, 2 runs (180 to 181 atoms): 514 to 587 s each on 16 vCPUs (AMD EPYC, Intel Xeon).", "LAK ground state, with core levels and field gradients, in VASP (181 atoms): 795 s on 16 vCPUs (AMD EPYC).", "HSE06 ground state, with core levels and field gradients, in VASP (181 atoms): 3,284 s on 16 vCPUs (AMD EPYC)."]}